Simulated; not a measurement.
{"formula": "Ba2Au4AlGe3", "space_group": "P-4m2", "property": "optical response and colour of a metal", "method": {"name": "r²SCAN", "program": "dft", "known_error": "In our tests on 21 metals, its reflectance near 633 nm missed the measured one by 4 percentage points in the median, but by 19 to 28 in copper, TiN and AuAl₂, and in an earlier test by 38 in VN."}, "notes": ["The spectrum is that of independent particles, without local fields or spin–orbit coupling. The free electrons' damping isn't calculated, but taken as 0.1 eV. The transitions between bands are smeared by 0.1 eV, and their lifetimes, which would smooth peaks and dips, are left out.", "A reflectance is a flat surface's at normal incidence, and the colour is that of its mirror reflection in daylight. They and ε are means over polarisations. The film is free-standing and has that mean ε, and the sunlight is AM1.5G. The sphere is far smaller than the wavelength, and a value for a range is a mean over photon energy.", "r²SCAN puts the filled d bands of Au too high, so any transitions from them begin too low, in a true metal by some tenths of an eV.", "The lowest plasmon is taken as the first energy at which ε₁ rises through zero with an ε₂ under 2, or under 5 if that zero is sharp. The strongest peak of energy loss can lie far higher. Over 8 eV ε₁ often grazes zero, so the plasmon can be many eV wide, and another zero could have counted. Its energy hasn't been tested against measurement."], "values": {"unscreened_plasma_energy_of_free_electrons_eV": 4.65, "least_unscreened_plasma_energy_over_polarisations_eV": 3.8, "polarisation_of_plasmon_and_onset": "across c", "lowest_plasmon_eV": 11.9, "interband_onset_eV": null, "reflectance_percent": {"450 nm": 49, "550 nm": 50, "633 nm": 51, "650 nm": 51}, "permittivity_at_633_nm": {"ε1": -1.3, "ε2": 15}, "interband_ε2": {"0.5 eV": 42, "0.75 eV": 38, "1 eV": 24, "1.25 eV": 19, "1.5 eV": 18, "2 eV": 15, "3 eV": 11, "5 eV": 6.6}, "plasmonic_quality_−ε1/ε2_at_633_nm": 0.08, "colour_CIELAB": {"L*": 76, "a*": 0, "b*": 1, "C*": 1}, "sunlight_absorbed_by_an_opaque_piece_percent": 41, "daylight_through_a_10_nm_film_percent": 30, "width_of_hyperbolic_range_eV": 0.0, "absorption_of_a_small_sphere_in_water_um2_per_um3": {"400 to 700 nm": 20, "700 to 1350 nm": 6.9}, "mean_interband_ε2_from_800_to_2500_nm": 28}, "structure": {"cell": {"a": 4.578, "c": 10.799}, "sites": [["Ba", "2g", 0, 0.5, 0.2455], ["Au", "1a", 0, 0, 0], ["Au", "1b", 0.5, 0.5, 0], ["Au", "2g", 0, 0.5, 0.6221], ["Al", "1c", 0.5, 0.5, 0.5], ["Ge", "1d", 0, 0, 0.5], ["Ge", "2g", 0, 0.5, 0.8712]], "relaxed_in": "r²SCAN", "starting_structure": "a calculated one from the Alexandria database"}, "ground_state": {"method": "r²SCAN", "program": "dft", "energy_above_hull_meV_per_atom": 44, "magnetic_order": "none"}, "notes_on_the_results": {"notes": ["The free electrons' plasma energy is 4.65 eV (5.0 across c and 3.8 along c). The plasmon is given for light polarised across c, where the crystal conducts best. That polarisation's ε₁ first rises through zero at 4.54 eV, but with an ε₂ of 5.5 that is too damped to count as a plasmon. The lowest zero that is sharp, or has little loss, is the plasmon at 11.90 eV.", "For light polarised across c, the ε₂ of the transitions between bands is already over 1 at 0.3 eV, the lowest energy that is looked at, so no onset is given. A clear window, in which it stays under 1 just above the plasmon, is looked for only where the plasmon lies under 5 eV.", "At 633 nm, depending on the polarisation, it reflects 53% across c and 46% along c, a contrast of 7 points.", "The absorption of a small sphere of it in water has no strong, clear peak between 0.5 and 5 eV, but rises to 60 μm² per μm³ by 5 eV. The sphere's plasmon needs ε₁ near −3.5 and a small ε₂.", "From 3.73 eV to 4.54 eV, ε₁ is negative for one polarisation and positive for another, and that is the widest of several such stretches. But to count as hyperbolic it has to be larger in size than ε₂ in both, and no such range is 0.05 eV wide. Within that stretch it comes nearest at 4.16 eV, where ε is −0.97 + 5.6i across c and 1.2 + 7.1i along c."]}, "run_times": {"this_property": ["r²SCAN single point with independent-particle optics (10 atoms, 256 k-points, 128-point k-mesh for the optics, 147 bands, k·p interpolation between the k-points): 1.9 min on 4 vCPUs (AMD EPYC)."]}}